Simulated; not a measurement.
{"formula": "LiCoPtS4", "space_group": "Imma", "property": "band gap", "method": {"name": "HSE06, without phonons or spin–orbit coupling, but for the values that name the coupling", "program": "dft", "known_error": "In our tests on eight compounds of Cr, Fe, Co or Ni without moments, HSE06's gap was always wider than the measured one, by 0.5 to 2.3 eV, about as much as it lay above plain r²SCAN's."}, "notes": ["If this gap lies between the filled and the empty d levels of Co, HSE06 may overstate it, since in pyrite it sets such levels over 1 eV farther apart than GW does (Zhang and Jiang, 2021, Front. Chem. 9, 747972).", "The change that spin–orbit coupling makes to the gap is from HSE06 made self-consistent with it.", "Coordinates of k are in the reciprocal axes of the conventional cell."], "values": {"band_gap_eV": 1.58, "gap_type": "indirect", "valence_top_at": "Γ", "conduction_bottom_at": "zone-boundary point k = (0.5, 0.5, 0)", "least_direct_gap_eV": 2.14, "least_direct_gap_at": "zone-boundary point k = (0.5, 0.5, 0)", "band_gap_with_spin_orbit_eV": 1.63, "least_direct_gap_with_spin_orbit_eV": 2.16}, "structure": {"cell": {"a": 6.82, "b": 7.138, "c": 9.866}, "sites": [["Li", "4e", 0, 0.25, 0.6359], ["Co", "4c", 0.25, 0.25, 0.25], ["Pt", "4a", 0, 0, 0], ["S", "8h", 0, 0.0382, 0.2412], ["S", "8i", 0.2299, 0.25, 0.0207]], "relaxed_in": "r²SCAN", "starting_structure": "a guess, made by putting other elements into another crystal's structure, and relaxing or resizing it with learned potentials"}, "ground_state": {"method": "r²SCAN", "program": "dft", "energy_above_hull_meV_per_atom": 0, "band_gap_eV": 1.1, "band_gap_with_spin_orbit_eV": 1.12, "magnetic_order": "none"}, "run_times": {"this_property": ["HSE06 single point with band energies, 2 runs (14 atoms): 11 s (16 k-points, bands at 1 k-point) and 32 s (4×4×4 k-mesh, bands at 4 k-points) on 16 vCPUs (Intel Xeon).", "HSE06+SOC single point with band energies (14 atoms, 16 k-points, bands at 1 k-point): 56 s on 16 vCPUs (Intel Xeon).", "Together these used 26 vCPU-minutes."]}}